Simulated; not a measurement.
{"formula": "La2Ga2Sn", "space_group": "Cmcm", "property": "electric field gradients and quadrupole couplings", "method": {"name": "r²SCAN", "program": "dft", "known_error": "In our tests on 74 crystals, none a known magnet or with a U, 83 quadrupole couplings lay typically 10% from the measured ones, but small ones can be far off, and in four salts with nearly degenerate d orbitals Fe's Mössbauer splittings were mostly 1.6 to 3 times too large."}, "notes": ["The gradients are for atoms at rest. Vzz is the tensor's principal value of largest size. A coupling is the size of eQVzz/h, for the isotope's tabulated quadrupole moment Q (Stone, IAEA, INDC(NDS)-0833, 2021). A site's number counts its element's sites in the structure's order.", "Spin–orbit coupling is left out, which can move the gradients at and beside Sn. In our tests it moved some heavy elements' by next to nothing, and Bi's in Bi₂Se₃ by over half.", "The gradients are those of the magnetic state, whose order, uneven filling of the orbitals or slight distortion can give a site a gradient or an asymmetry that the structure's symmetry forbids. Where it makes a site's atoms differ, the largest is given. An NQR line leaves out the hyperfine field of that order, which would split it.", "The remaining notes are on the crystal's structure and ground state.", "r²SCAN can give a metal moments that are too large, or that the real one lacks, and can choose the wrong order."], "caution": "Some of these results are doubtful; see the notes after them.", "structure": {"cell": {"a": 4.442, "b": 27.102, "c": 4.506}, "sites": [["La", "4c", 0, 0.0683, 0.25], ["La", "4c", 0, 0.7024, 0.25], ["Ga", "4c", 0, 0.388, 0.25], ["Ga", "4c", 0, 0.4783, 0.25], ["Sn", "4c", 0, 0.8296, 0.25]], "relaxed_in": "r²SCAN", "starting_structure": "a guess, made by putting other elements into a structure that a learned potential had relaxed, and scaling its cell"}, "values": {"sites": {"La1": {"Vzz_1e21_V_per_m2": 1.6, "asymmetry": 0.35, "isotope": "139La", "quadrupole_coupling_size_MHz": 7.98, "highest_NQR_line_MHz": 1.69}, "La2": {"Vzz_1e21_V_per_m2": -2.3, "asymmetry": 0.2, "isotope": "139La", "quadrupole_coupling_size_MHz": 11.5, "highest_NQR_line_MHz": 2.45}, "Ga1": {"Vzz_1e21_V_per_m2": 4.49, "asymmetry": 0.49, "Vzz_axis": "along a", "isotope": "69Ga", "quadrupole_coupling_size_MHz": 18.6, "highest_NQR_line_MHz": 9.64}, "Ga2": {"Vzz_1e21_V_per_m2": -2.29, "asymmetry": 0.69, "Vzz_axis": "along a", "isotope": "69Ga", "quadrupole_coupling_size_MHz": 9.48, "highest_NQR_line_MHz": 5.1}, "Sn": {"Vzz_1e21_V_per_m2": -10.9, "asymmetry": 0.5}}}, "ground_state": {"method": "r²SCAN", "program": "dft", "energy_above_hull_meV_per_atom": 20, "magnetic_order": "antiferromagnetic", "kind_of_order_is_decided_in_this_method": false}, "notes_on_the_results": {"notes": ["By Löwdin's projections, Ga1's p orbital along the axis of Vzz holds 0.70 electrons, and the two across it 0.82 each on average; Ga2's p orbital along the axis of Vzz holds 0.87 electrons, and the two across it 0.74 each on average. These counts move charge from anions to cations, so they compare only between sites with like neighbours, and to about 0.03 electron. In our tests an imbalance of under 0.2 electron followed the gradient poorly.", "At La1, La2 and Sn, a coarser mesh of k-points may change the gradient by up to a quarter, or by 0.04 × 10²¹ V/m² where it is small.", "The remaining notes are on the crystal's structure and ground state.", "The magnetic order is undecided, since the lowest states are too close to rank with confidence."]}, "run_times": {"this_property": ["r²SCAN single point with electric field gradients, 2 runs (20 atoms, spin-polarised): 83 s (336 k-points) and 92 s (162 k-points) on 16 vCPUs (AMD EPYC).", "r²SCAN single point (20 atoms, 216 k-points, spin-polarised): 1.9 min on 16 vCPUs (AMD EPYC).", "Together these used 78 vCPU-minutes."]}}